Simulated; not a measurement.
{"formula": "Sc5Sn2", "space_group": "C2/c", "property": "relaxed structure and formation energy", "method": {"name": "r²SCAN", "program": "dft", "known_error": "On alloys and other crystals with few anions or none in our tests, it missed measured formation enthalpies by 0.05 eV per atom and volumes by 1.5% on average. Its competing phases and elements may have used any of our builds. Put on one zero, their energies agreed within 0.13 meV per atom in nine of ten, but about one magnetic run in fifty ended in another state."}, "notes": ["A learned potential took the relaxation's first steps, and DFT finished it. No distortion of lower symmetry was looked for, except any that an order of spins or orbitals brings, so the crystal may be unstable against one.", "The values with spin–orbit coupling rest on a further run, with no atom moved and the spins started along c. All the others leave it out.", "The hull is built from a list of measured and predicted phases of these elements, in the same method. Most of those were relaxed by a learned potential and then loosely by DFT, which in a few left the potential's cell as it was.", "In our tests the cohesive energies of 22 transition metals missed by 0.4 eV per atom on average, and a compound carries its elements' errors in proportion.", "The states at the Fermi level are averaged over about 0.1 eV.", "A label such as Sc1 counts that element's sites, in the structure's order.", "The formation energy is relative to hcp Sc (ferromagnetic in r²SCAN, unlike the real metal; the moments lower that metal by about 40 meV per Sc atom) and grey Sn.", "Our list of phases has no other structure of this formula, so none was compared.", "r²SCAN puts grey tin, the reference for Sn, about 0.1 eV per atom too far below white tin, the metal (against the real difference in Mehl et al., arXiv:2010.07168). So a metal's formation energy can be about 0.1 eV too high for each Sn atom, as our fit to measured intermetallics also finds, with a wide scatter. That changes its energy above the hull only where elemental Sn is a competing phase."], "caution": "Some of these results are doubtful; see the notes after them.", "structure": {"cell": {"a": 14.782, "b": 5.438, "c": 8.172, "beta": 96.24}, "sites": [["Sc", "4e", 0, 0.2359, 0.25], ["Sc", "8f", 0.1296, 0.1888, 0.9563], ["Sc", "8f", 0.2164, 0.351, 0.3147], ["Sn", "8f", 0.088, 0.3062, 0.5979]], "relaxed_in": "r²SCAN", "before_relaxation": {"source": "a calculated one from the Alexandria database", "space_group": "C2/c", "cell": {"a": 14.822, "b": 5.304, "c": 8.266, "beta": 96.67}, "sites": [["Sc", "4e", 0, 0.218, 0.25], ["Sc", "8f", 0.1374, 0.1994, 0.9603], ["Sc", "8f", 0.2178, 0.3372, 0.3168], ["Sn", "8f", 0.0834, 0.2999, 0.6019]]}}, "values": {"formation_energy_eV_per_atom": -0.458, "energy_above_hull_meV_per_atom": 121, "cohesive_energy_eV_per_atom": 4.27, "band_gap_eV": 0.0, "states_at_fermi_level_per_eV_per_atom": 0.82, "unenhanced_sommerfeld_coefficient_mJ_per_K2_per_mol_of_atoms": 1.93, "density_g_per_cm3": 4.7, "volume_Å3_per_atom": 23.32, "magnetic_order": "ferromagnetic", "kind_of_order_is_decided_in_this_method": false, "net_moment_μB_per_formula_unit": 1.97, "formation_energy_with_spin_orbit_eV_per_atom": -0.459, "band_gap_with_spin_orbit_eV": 0.0, "states_at_fermi_level_with_spin_orbit_per_eV_per_atom": 0.82, "dimensions_of_bonding": 3, "is_polar": false, "nearest_neighbours_Å": {"Sc–Sn": 3.0}, "neighbours": {"Sc1": "6 Sn (2 at 3.02, 2 at 3.13 and 2 at 3.50 Å) and 6 Sc (2 at 3.24, 2 at 3.25 and 2 at 3.34 Å)", "Sc2": "4 Sn at 3.00 to 3.26 Å and 8 Sc at 3.09 to 3.61 Å", "Sc3": "3 Sn (1 at 3.02, 1 at 3.08 and 1 at 3.16 Å) and 9 Sc at 3.09 to 3.45 Å [anticuboctahedron]", "Sn": "10 Sc at 3.00 to 3.50 Å and 1 Sn at 3.59 Å"}, "lowest_mixture_of_other_formulas": [{"formula": "Sc3Sn", "space_group": "P6_3/mmc", "share_of_atoms": 0.714, "formation_energy_eV_per_atom": -0.509, "structure_is_from": "the Materials Project"}, {"formula": "Sc5Sn3", "space_group": "P6_3/mcm", "share_of_atoms": 0.286, "formation_energy_eV_per_atom": -0.753, "structure_is_from": "the Materials Project"}], "energy_above_that_mixture_meV_per_atom": 121}, "notes_on_the_results": {"notes": ["The magnetic order is undecided, since the lowest states are too close to rank with confidence. DFT often gives a metal weak moments that the real one lacks, so this one's may not be real."]}, "run_times": {"relaxation_and_ground_state": ["The learned potential PET-MAD, first guess at the structure, which DFT may not use (14 atoms): 9 s on 4 vCPUs (Intel Xeon).", "r²SCAN single point, 2 runs (14 atoms): 23 s (120 k-points, light settings) and 25 s (36 k-points, spin-polarised) on 4 vCPUs (Intel Xeon).", "r²SCAN single point, 18 runs (spin-polarised): from 8 s (14 atoms, 120 k-points, light settings) to 1.7 min (28 atoms, 144 k-points) on 16 vCPUs, summing to 13 min.", "r²SCAN relaxation (14 atoms, 120 k-points, spin-polarised, 5 steps): 20 s on 16 vCPUs (AMD EPYC).", "r²SCAN single point with band energies (14 atoms, 288 k-points, bands at 180 k-points, spin-polarised): 54 s on 16 vCPUs (AMD EPYC).", "r²SCAN single point with density of states (14 atoms, 72 k-points, 576-point k-mesh for the density of states, spin-polarised): 15 s on 16 vCPUs (AMD EPYC).", "r²SCAN+SOC single point with density of states (14 atoms, 72 k-points, 576-point k-mesh for the density of states): 4.3 min on 16 vCPUs (Intel Xeon).", "Together these used 5.0 vCPU-hours."]}}